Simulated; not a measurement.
{"formula": "Ni2FeAsO6", "space_group": "R3", "property": "lattice thermal conductivity", "of": {"temperature_K": 300}, "method": {"name": "the phonons' Boltzmann equation with three-phonon, four-phonon and isotope scattering but none by spins, and wave-like tunnelling between branches, on forces from r²SCAN+U", "program": "The DFT code, phono3py 4.13 and FourPhonon 1.3, with our own scripts for the force constants", "known_error": "In our test of r²SCAN near 300 K on 44 crystals that are bonded in three dimensions, it lay typically 13% above single crystals' measured values and 50% above polycrystals', and one in ten was off by a factor of 2. None of those was a metal or a magnet, or held hydrogen."}, "notes": ["The conductivity is a mean over directions, for the perfect lattice as it is at 0 K, whether or not that survives to this temperature.", "The force constants were fitted to the forces in 70 randomly displaced supercells, with Born charges found by perturbation theory with PBEsol+U, on the crystal as relaxed in that, with a U of 3.5 eV on Fe and 6.2 eV on Ni.", "The forces are those of the antiferromagnetic state that was calculated, at 0 K. Heat that the spins carry is left out, and so is their scattering of phonons. That scattering would lower the lattice's part, above all where the spins are disordered. In our test at 300 K, MnF₂, MnO and MnTe, and NiO and Fe₂O₃ with a U, came out at 0.7 to 1.4 times their measured conductivities, but Cr₂O₃ at 3.4 times.", "The strongest bonds set the cubic forces' share, which says little of a loosely held atom.", "The carriers' medians are weighted by the heat that each mode carries, and that of the free path needn't be the product of the other two. These medians follow whichever modes still carry the heat, so more scattering can raise them.", "Branches are counted from the lowest at each wavevector.", "The phonons' mesh has 1,089 wavevectors, and a listed mode's share of the heat is that of all its equivalent wavevectors together. The modes nearest Γ also stand for the longer waves that the mesh misses, so their shares, and those of the lowest frequencies, depend on the mesh.", "Tunnelling between branches is in the conductivity, and is left out of the shares of the heat and of the medians.", "The crystal is taken as perfectly ordered, and any mixing of its elements on one kind of site, as in a solid solution, would usually lower the conductivity, and greatly if their masses differ widely.", "An element's sites are numbered in the order in which the structure lists them.", "The heat capacity and the diffusivity too are the vibrations' alone.", "Wavevectors q are in the reciprocal axes of the conventional cell.", "The remaining notes are on the crystal's structure and ground state.", "In our tests on oxides, the gap in r²SCAN with a U missed measured ones by 0.5 eV on average, and was about as often too wide as too narrow.", "r²SCAN+U can choose the wrong magnetic order, or give one to a crystal that really has none."], "structure": {"cell": {"a": 4.999, "c": 13.476}, "sites": [["Ni", "3a", 0, 0, 0], ["Ni", "3a", 0, 0, 0.4916], ["Fe", "3a", 0, 0, 0.2058], ["As", "3a", 0, 0, 0.6962], ["O", "9b", 0.0045, 0.3729, 0.4297], ["O", "9b", 0.0498, 0.6813, 0.2712]], "relaxed_in": "r²SCAN+U (U = 2.4 eV on Ni and 2.5 eV on Fe)", "starting_structure": "a calculated one from the Alexandria database"}, "values": {"conductivity_W_per_m_K": 15, "conductivity_by_axis_W_per_m_K": {"a": 15, "b": 15, "c": 15}, "isotopically_pure_conductivity_W_per_m_K": 15, "conductivity_in_100_nm_grains_W_per_m_K": 8.3, "conductivity_by_axis_within_one_100_nm_grain_W_per_m_K": {"a": 8.5, "b": 8.5, "c": 7.8}, "frequency_below_which_heat_is_carried_in_100_nm_grains_cm-1": {"50%": 116, "90%": 227}, "percent_of_heat_by_the_lowest_three_branches_in_100_nm_grains": 79, "lattice_thermal_diffusivity_mm2_per_s": 4.7, "isochoric_heat_capacity_MJ_per_m3_K": 3.16, "heat_carriers": {"median_free_path_nm": 63, "median_speed_km_per_s": 3.9, "median_lifetime_ps": 14, "percent_of_heat_capacity_that_carries_half_the_heat": 0.72}, "frequency_below_which_heat_is_carried_cm-1": {"50%": 84, "90%": 181}, "percent_of_heat_by_frequency_cm-1": {"0 to 50": 17, "50 to 75": 23, "75 to 100": 18, "100 to 125": 15, "125 to 150": 12, "150 to 175": 5, "175 to 200": 2, "200 to 225": 3, "225 to 250": 3, "over 250": 3}, "percent_of_heat_by_branch": {"1": 23, "2": 33, "3": 32, "4": 2, "5": 1, "6": 1, "7 to 30": 8}, "modes_that_carry_the_most_heat": [{"branch": 3, "at": "q = (1/11, 0, 0)", "equivalent_wavevectors": 6, "frequency_cm-1": 55, "speed_km_per_s": 7.7, "lifetime_ps": 50, "percent_of_heat": 7.7}, {"branch": 3, "at": "q = (0, 0, 1/3)", "equivalent_wavevectors": 2, "frequency_cm-1": 61, "speed_km_per_s": 7.3, "lifetime_ps": 75, "percent_of_heat": 4.8}, {"branch": 2, "at": "q = (1/11, 0, 1/3)", "equivalent_wavevectors": 6, "frequency_cm-1": 46, "speed_km_per_s": 4.1, "lifetime_ps": 96, "percent_of_heat": 4.3}, {"branch": 1, "at": "q = (1/11, 0, 0)", "equivalent_wavevectors": 6, "frequency_cm-1": 28, "speed_km_per_s": 4.0, "lifetime_ps": 78, "percent_of_heat": 3.4}, {"branch": 2, "at": "q = (1/11, 0, 0)", "equivalent_wavevectors": 6, "frequency_cm-1": 29, "speed_km_per_s": 4.2, "lifetime_ps": 59, "percent_of_heat": 2.7}, {"branch": 1, "at": "q = (0, 1/11, 1/3)", "equivalent_wavevectors": 6, "frequency_cm-1": 45, "speed_km_per_s": 4.1, "lifetime_ps": 58, "percent_of_heat": 2.6}, {"branch": 3, "at": "q = (1/11, 0, 1/3)", "equivalent_wavevectors": 6, "frequency_cm-1": 81, "speed_km_per_s": 7.2, "lifetime_ps": 18, "percent_of_heat": 2.5}, {"branch": 3, "at": "q = (1/11, 1/11, 0)", "equivalent_wavevectors": 6, "frequency_cm-1": 93, "speed_km_per_s": 7.4, "lifetime_ps": 17, "percent_of_heat": 2.0}], "heat_capacity_weighted_anharmonic_linewidth_percent_of_frequency": 1.3, "cubic_forces_at_classical_thermal_displacements_percent_of_harmonic": 13, "four_phonon_percent_of_heat_carrying_phonons_scattering": 4, "tunnelling_percent_of_conductivity": 2}, "ground_state": {"method": "r²SCAN+U", "program": "dft", "energy_above_hull_meV_per_atom": 53, "magnetic_order": "antiferromagnetic"}, "notes_on_the_results": {"notes": ["The conductivity would be 4% higher without four-phonon scattering, and unchanged in the relaxation-time approximation.", "Our own correction for the longest sound waves, which phono3py's mesh samples poorly, gives 14% of the conductivity.", "The grains' walls are taken to scatter every phonon. The conductivity in grains includes 0.28 W/(m K) of tunnelling, which was calculated again with the walls' scattering added to the modes' widths. The values by axis within one grain include tunnelling.", "By the fitted force constants, the lowest optical mode at Γ is 189 cm⁻¹, moving the atoms mostly along c, with 58% of its kinetic energy on Ni (35% on Ni2 and 23% on Ni1) and 31% on Fe; and the lowest mode of the waves that double the cell, at q = (0, 0, 3/2), is 122 cm⁻¹, moving the atoms mostly perpendicular to c, with 35% of its kinetic energy on Ni (32% on Ni1), 30% on As, 24% on O (14% on O1) and 11% on Fe. A mode can be low because its atoms are heavy, so these shares needn't show which atom is held most loosely.", "A separate calculation of its harmonic spectrum, by frozen waves, found no imaginary mode at its own wavevectors."]}, "run_times": {"this_property": ["Drawing of randomly displaced supercells: 2 s on 4 vCPUs (AMD EPYC).", "r²SCAN+U single point, 74 runs (spin-polarised): from 14 s (60 atoms, 2×2×2 k-mesh) to 52 s (100 atoms, 2×2×2 k-mesh) on 16 vCPUs (AMD EPYC), summing to 38 min.", "PBEsol+U single point (20 atoms, 49 k-points, spin-polarised): 13 s on 4 vCPUs (AMD EPYC).", "PBEsol+U single point (20 atoms, 242 k-points, spin-polarised): 15 s on 16 vCPUs (AMD EPYC).", "PBEsol+U relaxation (20 atoms, 49 k-points, spin-polarised, 5 steps): 8 s on 16 vCPUs (AMD EPYC).", "PBEsol+U single point with band energies, 3 runs (20 atoms, 242 k-points, spin-polarised): from 15 s (bands at 48 k-points) to 23 s (bands at 30 k-points) on 16 vCPUs (AMD EPYC), summing to 57 s.", "PBEsol+U DFPT permittivity and Born charges with their ground state (20 atoms, 81 k-points, further k-points of its own for the field's response, spin-polarised): 38 s on 16 vCPUs (AMD EPYC).", "phono3py and FourPhonon, phonon Boltzmann transport with three-phonon scattering and randomly sampled four-phonon processes, after a fit of force constants to given forces (10 atoms, 1,089 three-phonon q-points): 5.3 min on 16 vCPUs (AMD EPYC).", "Together these used 12 vCPU-hours."]}}